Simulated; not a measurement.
{"formula": "K4ThMo4O16", "space_group": "I4_1/a", "property": "refractive index and optical absorption", "method": {"name": "r²SCAN by independent particles, moved to HSE06's gap, without excitons, local fields, phonons or spin–orbit coupling", "program": "dft", "known_error": "In our tests on 54 crystals with direct gaps over 1.2 eV, it missed the refractive index measured below the gap by 3% on average, while Abbe numbers were about a quarter too high, and absorption near the edge was often only half the measured."}, "notes": ["The onsets share the error of HSE06's gap. In our tests on 35 oxides of early transition metals to which it gave over 4 eV, HSE06's gap was always wider than the measured one, mostly an edge of absorption, by 1.0 eV on average.", "The remaining notes are on the crystal's structure and ground state.", "In a wide-gap oxide of Ti, V, Nb, Ta, Mo or W, the gap in r²SCAN is typically 0 to 15% below the measured edge of absorption, by our tests."], "values": {"refractive_index_at_long_wavelengths": 1.84, "electronic_permittivity": 3.37, "refractive_index_at_589_nm": 1.87, "refractive_index_at_589_nm_by_polarisation": {"across c": 1.88, "along c": 1.87}, "birefringence_at_long_wavelengths": 0.007, "birefringence_at_589_nm": 0.008, "abbe_number": 31, "onset_of_direct_absorption_at_1_per_μm_eV": 5.64, "onset_above_band_gap_eV": 0.09, "onset_of_direct_absorption_at_10_per_μm_eV": 5.77, "direct_absorption_at_589_nm_per_μm": 0, "efficiency_of_an_ideal_solar_cell_0.5_μm_thick_by_direct_absorption_percent": 0.0}, "structure": {"origin_choice": 2, "cell": {"a": 11.659, "c": 13.061}, "sites": [["K", "16f", 0.097, 0.0121, 0.3563], ["Th", "4a", 0, 0.25, 0.125], ["Mo", "16f", 0.0904, 0.0712, 0.8846], ["O", "16f", 0.0344, 0.4033, 0.8161], ["O", "16f", 0.0705, 0.3572, 0.2682], ["O", "16f", 0.0899, 0.4275, 0.0632], ["O", "16f", 0.1588, 0.4565, 0.448]], "relaxed_in": "r²SCAN", "starting_structure": "a measured one from the Crystallography Open Database"}, "ground_state": {"method": "r²SCAN", "program": "dft", "energy_above_hull_meV_per_atom": 0, "magnetic_order": "none"}, "notes_on_the_results": {"notes": ["Every transition is moved up by 1.07 eV, which makes the least direct gap 5.57 eV, as in HSE06. That is also its band gap, to within 0.02 eV.", "The transition across r²SCAN's least direct gap, at Γ, is forbidden or nearly so: its Kane energy 2|p|²/m is under 0.01 eV. The first transition at that point whose mean Kane energy is 1 eV or more lies 0.25 eV higher.", "The polarisations' onsets lie close together: their spread, from where one reaches 1 per μm to where all do, is 0.02 eV.", "Up to 13 eV, the mean ε₂, smoothed by 0.1 eV, has peaks of 7.7 at 6.2 eV and 5.2 at 9.1 eV."]}, "run_times": {"this_property": ["HSE06 single point with band energies (50 atoms, 2×2×2 k-mesh, bands at 2 k-points): 35 s on 32 vCPUs (Intel Xeon).", "r²SCAN single point with independent-particle optics (50 atoms, 3×3×3 k-mesh, 439 bands, k·p interpolation between the k-points): 51 s on 16 vCPUs (AMD EPYC).", "r²SCAN single point with independent-particle optics (50 atoms, 3×3×3 k-mesh, 1 k-point for the optics, 159 empty bands): 29 s on 16 vCPUs (AMD EPYC).", "Together these used 40 vCPU-minutes."]}}